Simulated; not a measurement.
{"formula": "NiAu", "space_group": "P4/nmm", "property": "orbital make-up of the electronic states", "method": {"name": "r²SCAN, with Löwdin's projections of the states", "program": "our DFT code", "known_error": "In our tests on 61 crystals, our DFT code and VASP agreed within 0.05 eV on a centre and 1 point on a share nine times in ten, but another choice of orbitals often changes a share by 10 to 60% of itself, and typically moves a centre by 0.1 eV, or by 0.3 for an early metal's d and 0.7 for a metal's p."}, "notes": ["Our DFT code projects the states on free atoms' orbitals, made orthogonal by Löwdin's method, and our own script averages over energy, so counts and shares are approximate.", "A shell's centre is the mean energy of the middle 80% of its filled states, over all its element's atoms, and its marks are the means around their 10% and 90% points. Its count includes its share of the bonds, so a formally empty shell has one too.", "Energies are from the Fermi level, and states are counted down to −12 eV. A shell may have gaps between its marks, so its centre is a mean and needn't be a level. Weight in a distant band can pull a mark far out, and the centre too.", "Densities of states are of both spins, and are converged to about 5%, except beside narrow peaks and in dips. Those at the Fermi level are averaged over about 0.1 eV, so beside a steep edge they take in its tail.", "The rest of the states lies in shells that aren't named, such as most elements' outer s, or in no orbital, as between the atoms. Most metals' empty p shells aren't projected on, so their neighbours' counts and shares take in part of that weight.", "These states are calculated without spin–orbit coupling, which would split Au 5d.", "The remaining notes are on the crystal's structure and ground state.", "r²SCAN can give a metal moments that are too large, or that the real one lacks, and can choose the wrong order."], "caution": "The crystal's structure or ground state is in some doubt; see the notes after the results.", "structure": {"origin_choice": 2, "cell": {"a": 2.808, "c": 7.148}, "sites": [["Ni", "2c", 0.25, 0.25, 0.0933], ["Au", "2c", 0.25, 0.25, 0.6558]], "relaxed_in": "r²SCAN", "starting_structure": "a calculated one from the Alexandria database"}, "values": {"filled_shells": {"Ni 3d": {"electrons_per_atom": 8.8, "centre_eV": -1.92, "lower_mark_eV": -4.0, "upper_mark_eV": -0.6}, "Au 5d": {"electrons_per_atom": 9.7, "centre_eV": -4.6, "lower_mark_eV": -6.5, "upper_mark_eV": -2.2}}, "states_at_the_fermi_level_per_eV_per_atom": 0.67, "mean_states_per_eV_per_atom_in_ranges_from_the_fermi_level": {"−1.5 to 0 eV": 1.56, "−0.3 to 0 eV": 0.61, "0 to 0.3 eV": 0.77, "0 to 1.5 eV": 0.47}, "shares_at_the_fermi_level_percent": {"Ni 3d": 73, "Au 5d": 8, "the rest": 19}, "states_at_the_fermi_level_per_eV_per_atom_of_its_element": {"Ni 3d": 0.98, "Au 5d": 0.11}}, "ground_state": {"method": "r²SCAN", "program": "our DFT code", "energy_above_hull_meV_per_atom": 87, "magnetic_order": "antiferromagnetic", "kind_of_order_is_decided_in_this_method": false}, "repeats": [{"of": "the analysis of the shells", "report": ["Our own script projected VASP's r²SCAN states of our DFT code's structure on free atoms' orbitals, made orthogonal by Löwdin's method, so counts and shares are approximate.", "Filled states per atom, of the shells that this analysis covers, with their centre, and in brackets their mean energies around the 10% and the 90% mark: Ni 3d, 8.8 electrons at −1.92 eV (−3.97 to −0.65); Au 5d, 9.7 electrons at −4.62 eV (−6.50 to −2.26).", "Energies are from the Fermi level, and states are counted down to −12 eV. A shell may have gaps between its marks, and a little weight in a distant band can pull either one far out."]}, {"of": "the analysis of the Fermi level", "report": ["Our own script projected VASP's r²SCAN states of our DFT code's structure on free atoms' orbitals, made orthogonal by Löwdin's method, so counts and shares are approximate.", "States at the Fermi level, per eV and per atom of each element: Ni 3d 0.942 and Au 5d 0.101. So the states there are 73% Ni 3d, 8% Au 5d and 19% in other orbitals.", "All the states, of both spins, per eV and atom: 0.644 at the Fermi level. Below it they average 0.606 over 0.3 eV and 1.554 over 1.5 eV, and above it 0.761 and 0.471.", "Within 1.5 eV of the Fermi level, and averaged over about 0.1 eV, that density is highest (3.21) at −1.25 eV, and stays above half of that from −1.48 to −0.98 eV. It is lowest (0.28) at the upper end of that range."]}], "notes_on_the_results": {"notes": ["Within 1.5 eV of the Fermi level the density of states, per eV and atom and averaged over about 0.1 eV, is highest (3.20) at −1.20 eV. It stays above half of that from −1.53 to −0.98 eV, which reaches beyond those 1.5 eV. Within 1.5 eV of the Fermi level it is lowest (0.28) at the upper end of that range.", "The remaining notes are on the crystal's structure and ground state.", "The magnetic order is undecided, since the lowest states are too close to rank with confidence."]}, "run_times": {"this_property": ["Our DFT code, r²SCAN single point with density of states (8 atoms, 507 k-points, 2,645-point k-mesh for the density of states, spin-polarised): 23 s on 16 vCPUs (AMD EPYC)."]}}